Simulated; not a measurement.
{"formula": "Sr2Rh4InSb3", "space_group": "P-4m2", "property": "magnetic ground state among collinear orders", "method": {"name": "r²SCAN", "program": "dft", "known_error": "On metals with no moment on V to Ni or in an f shell in our tests, it told rightly whether a magnet has a net moment or is an antiferromagnet in 4 of 7, gave moments to 7 of 18 that have no magnetic order, and made weak magnets' moments several times too large. Its competing phases and elements may have used any of our builds. Put on one zero, their energies agreed within 0.13 meV per atom in nine of ten, but about one magnetic run in fifty ended in another state."}, "notes": ["The moments are spins alone, and a site's is that within a sphere whose radius is about 0.4 of its atom's shortest bond.", "A label such as Rh1 counts that element's sites, in the structure's order.", "The values with spin–orbit coupling rest on a further run, with no atom moved and the spins started along c. All the others leave it out.", "The polarisation is averaged over about 0.1 eV."], "caution": "Some of these results are doubtful; see the notes after them.", "structure": {"cell": {"a": 4.533, "c": 10.712}, "sites": [["Sr", "2g", 0, 0.5, 0.2472], ["Rh", "1a", 0, 0, 0], ["Rh", "1b", 0.5, 0.5, 0], ["Rh", "2g", 0, 0.5, 0.6308], ["In", "1c", 0.5, 0.5, 0.5], ["Sb", "1d", 0, 0, 0.5], ["Sb", "2g", 0, 0.5, 0.8724]], "relaxed_in": "r²SCAN", "starting_structure": "a calculated one from the Alexandria database"}, "values": {"magnetic_order": "ferromagnetic", "kind_of_order_is_decided_in_this_method": false, "net_moment_μB_per_formula_unit": 0.59, "magnetisation_T": 0.031, "site_moments_μB": {"Rh1": 0.28, "Rh2": 0.27}, "spin_polarisation_at_fermi_level_percent": 7, "with_spin_orbit": {"sizes_of_spin_moments_μB": {"Rh": {"from": 0.0, "to": 0.25}}, "net_spin_moment_μB_per_formula_unit": 0.52}, "without_it_on_the_same_k_points": {"sizes_of_spin_moments_μB": {"Rh": {"from": 0.01, "to": 0.26}}, "net_spin_moment_μB_per_formula_unit": 0.55}, "list_of_orders": [{"order": "spins opposed in all of the Rh1–Rh1 pairs at 10.76 Å", "energy_meV_per_magnetic_atom": -0.1}, {"order": "parallel spins", "energy_meV_per_magnetic_atom": 0}, {"order": "no moments", "energy_meV_per_magnetic_atom": 7.5}]}, "ground_state": {"method": "r²SCAN", "program": "dft", "energy_above_hull_meV_per_atom": 0}, "notes_on_the_results": {"notes": ["By their coarse meshes of k-points, the list's energies can be several meV off.", "The magnetic order is undecided, since the lowest states are too close to rank with confidence. One of them has opposed spins and no net moment, and the values are for another. DFT often gives a metal weak moments that the real one lacks, so this one's may not be real.", "This is the lowest state found from 11 collinear starts. The list's distances and energies, per magnetic atom, are from rougher runs with fewer k-points, on the structure relaxed from parallel spins. With the full k-points, and relaxed only where that promised a gain, the best other state lies 1.1 meV per magnetic atom higher. The atoms that count as magnetic here are half of the Rh."]}}